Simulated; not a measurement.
{"formula": "TlYBeF6", "space_group": "P2_1/m", "property": "spin–orbit splittings at the band edges", "method": {"name": "r²SCAN with spin–orbit coupling", "program": "dft", "known_error": "In our tests on 11 semiconductors with no atom heavier than tellurium, r²SCAN's split-off energies were typically 5% under the measured ones (in Carrier and Wei, arXiv:cond-mat/0403409), while its gaps are usually too narrow, and its spin splittings have had only one test against measurement (Sakano et al., arXiv:1205.3005)."}, "notes": ["The bands, and so the gap, were made self-consistent with spin–orbit coupling, with no atom moved.", "The crystal has an inversion, which with time reversal keeps every level twofold, so no band's spins are split.", "Coordinates of k are in the reciprocal axes of the conventional cell.", "The remaining notes are on the crystal's structure and ground state.", "The gap of a halide in r²SCAN is typically 25 to 35% too narrow, by our tests.", "With spin–orbit coupling a gap in r²SCAN is usually too narrow, so it needn't be nearer the real one than the gap without."], "values": {"r²SCAN_gap_without_the_coupling_eV": 5.95, "r²SCAN_gap_with_the_coupling_eV": 5.58, "valence_top_at": "near k = (0.54, 0.46, −0.38)", "conduction_bottom_at": "near k = (0, 0.42, 0.5)", "valence_spin_splitting_meV": 0, "valence_spin_splitting_coefficient_α_eV_Å": 0, "conduction_spin_splitting_meV": 0, "conduction_spin_splitting_coefficient_α_eV_Å": 0}, "structure": {"cell": {"a": 6.454, "b": 5.846, "c": 7.205, "beta": 113.86}, "sites": [["Tl", "2e", 0.0796, 0.25, 0.206], ["Y", "2e", 0.3911, 0.25, 0.8174], ["Be", "2e", 0.7688, 0.25, 0.5357], ["F", "2e", 0.5763, 0.25, 0.6089], ["F", "2e", 0.999, 0.25, 0.7256], ["F", "4f", 0.2441, 0.5367, 0.5964], ["F", "4f", 0.3203, 0.5018, 0.0267]], "relaxed_in": "r²SCAN", "starting_structure": "a guess, made by putting other elements into another crystal's structure, and relaxing or resizing it with learned potentials"}, "ground_state": {"method": "r²SCAN", "program": "dft", "energy_above_hull_meV_per_atom": 0, "magnetic_order": "none"}, "notes_on_the_results": {"notes": ["Without the coupling, neither edge is a threefold level that lies clear of the other bands, so no split-off energy is given."]}, "run_times": {"this_property": ["r²SCAN+SOC single point with band energies (18 atoms, 36 k-points, with a search for the band edges over many further k-points): 12 s on 16 vCPUs (Intel Xeon)."]}}